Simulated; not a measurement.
{"formula": "MnGa", "space_group": "R-3m", "property": "relaxed structure and formation energy", "method": {"name": "r²SCAN", "program": "dft", "known_error": "On magnetic metals in our tests, it missed measured formation enthalpies by 0.08 eV per atom and volumes by 2% on average."}, "notes": ["A learned potential took the relaxation's first steps, and DFT finished it. No distortion of lower symmetry was looked for, except any that an order of spins or orbitals brings, so the crystal may be unstable against one.", "The hull is built from a list of measured and predicted phases of these elements, in the same method. Most of those were relaxed by a learned potential and then loosely by DFT, which in a few left the potential's cell as it was.", "In our tests the cohesive energies of 22 transition metals missed by 0.4 eV per atom on average, and a compound carries its elements' errors in proportion.", "The states at the Fermi level are averaged over about 0.1 eV.", "A label such as Mn1 counts that element's sites, in the structure's order.", "The formation energy is relative to antiferromagnetic δ-Mn (lower in r²SCAN than its usual form) and α-Ga.", "A real form can lie above another if it is made at high pressure or temperature. DFT can also misrank two forms, as r²SCAN puts rutile above anatase, and hcp Co above bcc.", "A non-collinear magnetic order, of which none was calculated, may be lower.", "r²SCAN can give a metal moments that are too large, or that the real one lacks, and can choose the wrong order.", "r²SCAN's large moments on Mn made several metals' volumes over 5% too large in our tests."], "caution": "Some of these results are doubtful; see the notes after them.", "values": {"formation_energy_eV_per_atom": -0.169, "energy_above_hull_meV_per_atom": 67, "cohesive_energy_eV_per_atom": 3.2, "band_gap_eV": 0.0, "states_at_fermi_level_per_eV_per_atom": 0.54, "unenhanced_sommerfeld_coefficient_mJ_per_K2_per_mol_of_atoms": 1.27, "density_g_per_cm3": 7.1, "volume_Å3_per_atom": 14.57, "magnetic_order": "antiferromagnetic", "kind_of_order_is_decided_in_this_method": true, "net_moment_μB_per_formula_unit": 0.0, "dimensions_of_bonding": 3, "is_polar": false, "nearest_neighbours_Å": {"Mn–Ga": 2.57, "Mn–Mn": 2.61}, "neighbours": {"Mn1": "6 Mn at 2.61 Å and 6 Ga at 2.62 Å [icosahedron]", "Mn2": "6 Ga at 2.61 to 2.83 Å and 7 Mn (6 at 2.61 to 2.81 and 1 at 3.25 Å)", "Mn3": "7 Ga at 2.57 to 2.93 Å and 6 Mn (5 at 2.76 to 2.87 and 1 at 3.25 Å)", "Ga1": "12 Mn (6 at 2.61 and 6 at 2.72 Å) [icosahedron]", "Ga2": "6 Mn (2 at 2.58, 2 at 2.65 and 2 at 2.67 Å) and 7 Ga at 2.86 to 3.23 Å", "Ga3": "6 Mn at 2.57 to 2.93 Å and 7 Ga at 2.67 to 3.23 Å"}, "lowest_mixture_of_other_formulas": [{"formula": "Mn6Ga5", "space_group": "P6_3/mmc", "share_of_atoms": 0.786, "formation_energy_eV_per_atom": -0.187, "structure_is_by_analogy": true}, {"formula": "MnGa2", "space_group": "P4/mmm", "share_of_atoms": 0.214, "formation_energy_eV_per_atom": -0.163, "structure_is_from": "Alexandria"}], "energy_above_that_mixture_meV_per_atom": 13}, "structure": {"cell": {"a": 12.684, "c": 8.156}, "sites": [["Mn", "3a", 0, 0, 0], ["Mn", "18h", 0.074, 0.926, 0.2503], ["Mn", "18h", 0.1217, 0.8783, 0.5635], ["Ga", "3b", 0, 0, 0.5], ["Ga", "18f", 0.3744, 0, 0], ["Ga", "18h", 0.1157, 0.8843, 0.922]], "relaxed_in": "r²SCAN", "before_relaxation": {"source": "a calculated one from the Materials Project", "space_group": "R-3m", "cell": {"a": 12.663, "c": 7.839}, "sites": [["Mn", "3a", 0, 0, 0], ["Mn", "18h", 0.0736, 0.9264, 0.2463], ["Mn", "18h", 0.119, 0.881, 0.5689], ["Ga", "3b", 0, 0, 0.5], ["Ga", "18f", 0.3826, 0, 0], ["Ga", "18h", 0.117, 0.883, 0.9213]]}}, "notes_on_the_results": {"notes": ["The crystal lies 67 meV per atom above another structure of this formula, one from the Materials Project in space group P4/mmm. That structure has a formation energy of −0.236 eV per atom and 14.1 Å³ per atom, and is listed with 2 atoms in its primitive cell. On its own mesh of k-points, that structure's gap is zero in r²SCAN (a full calculation may find another magnetic order). The Materials Project or the COD lists a sample in that space group.", "The relaxed crystal is itself among the listed phases, one from the Materials Project, and the Materials Project or the COD lists a sample in its space group.", "In its magnetic order, a distortion shifts atoms by up to 0.08 Å, which is averaged out in the structure that is given."]}, "run_times": {"relaxation_and_ground_state": ["r²SCAN single point, 2 runs (26 atoms, 3×3×3 k-mesh, spin-polarised): 78 s to 1.9 min each on 4 vCPUs (Intel Xeon).", "r²SCAN single point, 78 runs (spin-polarised): from 40 s (26 atoms, 5×5×5 k-mesh, light settings) to 14 min (52 atoms, 112 k-points) on 16 vCPUs, summing to 3.6 h.", "r²SCAN relaxation, 5 runs (spin-polarised): from 3.0 min (26 atoms, 5×5×5 k-mesh, 5 steps) to 37 min (26 atoms, 5×5×5 k-mesh, 8 steps) on 16 vCPUs, summing to 69 min.", "r²SCAN relaxation, with its SCF unconverged (26 atoms, 5×5×5 k-mesh, spin-polarised, 1 step): 5.0 min on 16 vCPUs (Intel Xeon).", "r²SCAN single point with band energies (52 atoms, 112 k-points, bands at 51 k-points, spin-polarised): 24 min on 16 vCPUs (Intel Xeon).", "Together these used 85 vCPU-hours."]}}